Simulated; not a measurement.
{"formula": "Tb2Ti2O7", "space_group": "Fd-3m", "property": "Seebeck coefficient against doping and temperature", "of": {"carriers": "holes"}, "method": {"name": "Boltzmann equation at a constant relaxation time, on HSE06's bands without spin–orbit coupling, as our own script fitted them to its levels and r²SCAN's", "program": "Our DFT code and BoltzTraP2 26.3.1", "known_error": "In our only tests with gaps over 1 eV in r²SCAN, on three oxides and TiCoSb, whose gaps reach 2.2 eV, it fell short of all 14 measured coefficients, typically by a third. Those tests were with spin–orbit coupling."}, "notes": ["BoltzTraP2 interpolated the bands from 72 k-points that symmetry leaves distinct, and misses further points near the edges by about 3 meV.", "Each mass is that of one parabolic band with as many holes and the same conductivity or Seebeck coefficient.", "While one sign of carrier conducts, the coefficient depends on how the relaxation time changes with energy, and not on its length. The second set of values has scattering in proportion to the density of states, which in doped crystals missed measurements by more, nearly always falling short, and sometimes had the wrong sign.", "Doping only moves the Fermi level in the static crystal's bands, which is crude at 10²¹ per cm³. Phonon drag and polarons are left out, and whether the crystal can be so doped or so heated isn't calculated.", "The remaining notes are on the crystal's structure and ground state.", "A real form can lie above another if it is made at high pressure or temperature. DFT can also misrank two forms, as r²SCAN puts rutile above anatase, and hcp Co above bcc.", "Tb is calculated as trivalent, with its 4f electrons held in the core, so their moment and levels are left out. Its PAW file is pslibrary's, regenerated with an added f projector that was set by agreement with VASP.", "Tb's filled 4f level can really lie above the anions' bands, and narrow the gap greatly.", "The gap in r²SCAN is usually too narrow, unless a real 4f level lies inside it."], "caution": "Some of these results are doubtful; see the notes after them.", "values": {"net_doping_per_cm3": [1e+18, 1e+19, 1e+20, 1e+21], "seebeck_coefficient_microvolt_per_K": {"300 K": [705, 507, 311, 132], "600 K": [779, 581, 383, 188], "900 K": [810, 611, 413, 214]}, "seebeck_coefficient_with_scattering_by_density_of_states_microvolt_per_K": {"300 K": [645, 447, 254, 85], "600 K": [733, 535, 338, 149], "900 K": [785, 587, 389, 197]}, "conductivity_over_relaxation_time_1e18_per_ohm_m_s": {"300 K": [0.023, 0.23, 2.3, 21], "600 K": [0.019, 0.19, 1.8, 17], "900 K": [0.015, 0.15, 1.4, 14]}, "fermi_level_below_the_valence_band_top_eV": {"300 K": [-0.15, -0.09, -0.02, 0.06], "600 K": [-0.35, -0.23, -0.11, 0.02], "900 K": [-0.58, -0.4, -0.22, -0.03]}, "conductivity_mass_in_electron_masses": {"300 K": [1.2, 1.2, 1.2, 1.3], "600 K": [1.5, 1.5, 1.5, 1.6], "900 K": [1.9, 1.9, 1.9, 2.1]}, "seebeck_mass_in_electron_masses": {"300 K": [5.2, 5.2, 5.2, 5.1], "600 K": [4.6, 4.6, 4.6, 4.3], "900 K": [3.9, 3.9, 3.8, 3.6]}, "highest_power_factor_over_relaxation_time_1e10_W_per_m_K2_s": {"300 K": 38, "600 K": 61, "900 K": 62}, "doping_at_that_power_factor_per_cm3": {"300 K": 8e+20, "600 K": 1e+21, "900 K": 1e+21}, "seebeck_coefficient_at_that_power_factor_microvolt_per_K": {"300 K": 151, "600 K": 188, "900 K": 214}, "gap_of_these_bands_eV": 4.49}, "structure": {"origin_choice": 2, "cell": {"a": 10.119}, "sites": [["Tb", "16c", 0, 0, 0], ["Ti", "16d", 0.5, 0.5, 0.5], ["O", "8a", 0.125, 0.125, 0.125], ["O", "48f", 0.4208, 0.125, 0.125]], "relaxed_in": "r²SCAN", "starting_structure": "a calculated one from the Materials Project"}, "ground_state": {"method": "r²SCAN", "program": "our DFT code", "energy_above_hull_meV_per_atom": 16, "magnetic_order_without_4f_moments": "none"}, "notes_on_the_results": {"notes": ["The bands are r²SCAN's, corrected by a fit to HSE06's own levels at 46 k-points. Near the edges the fit misses a point that is left out of it by about 3 meV, on average.", "The bands have a gap of 4.49 eV, against a gap of 3.28 eV in r²SCAN. The 4f electrons of Tb are held in the core. That leaves out their moments, which would scatter the carriers, and their levels, which may lie in the gap and trap them.", "Within 0.3 eV of their top, the valence bands have maxima at X (3 valleys, shared by 2 bands) and at Γ (one valley, shared by 3 bands, 0.01 eV lower). Valleys with a barrier of under 15 meV between them count as one.", "These bands leave out spin–orbit coupling, which our DFT code can't give with the PAW files that we made to hold 4f in the core. It would change the coefficient wherever it splits or moves a band's edge, and may well split the holes', which several bands share. In VASP's r²SCAN, the bands have a gap of 3.28 eV with it, and a gap of 3.28 eV without.", "The highest power factor is sought among the dopings of 10¹⁷ to 10²¹ per cm³ that give the coefficient the carriers' own sign, and leave the Fermi level within 0.5 eV of the gap. At 600 and 900 K it is still rising at one of those limits.", "The remaining notes are on the crystal's structure and ground state.", "The crystal lies 16 meV per atom above another structure of this formula, one from the Materials Project in space group P2_1."]}, "run_times": {"this_property": ["Our DFT code, r²SCAN single point with band energies, 4 runs (22 atoms, 4×4×4 k-mesh): from 14 s (bands at 3 k-points) to 37 s (bands at 16 k-points) on 4 vCPUs (Intel Xeon), summing to 99 s.", "Our DFT code, r²SCAN single point with band energies (22 atoms, 4×4×4 k-mesh, bands at 72 k-points): 10 s on 16 vCPUs (Intel Xeon).", "Gaussian-process model of a hybrid's correction to the bands, 3 runs: 1 to 5 s each on 4 vCPUs (Intel Xeon), summing to 8 s.", "Our DFT code, HSE06 single point with band energies, 2 runs (22 atoms, 16 k-points, light settings): 2.1 min (bands at 19 k-points) and 4.0 min (bands at 24 k-points) on 16 vCPUs (Intel Xeon).", "BoltzTraP2, band interpolation and Boltzmann transport (22 atoms, 21 bands, 72 irreducible k-points): 16 s on 4 vCPUs (Intel Xeon).", "BoltzTraP2, band interpolation and search for valleys (22 atoms, 21 bands, 72 irreducible k-points): 5 s on 4 vCPUs (Intel Xeon).", "Together these used 1.8 vCPU-hours."]}}